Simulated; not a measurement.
{"formula": "Sr2Pd4Bi3As", "space_group": "P-4m2", "property": "band gap", "method": {"name": "HSE06, without phonons or spin–orbit coupling, but for the values that name the coupling", "program": "dft", "known_error": "In our tests HSE06 closed several narrow gaps, of up to 0.3 eV, and an optical one of 0.75 eV. A zero can also be false where the real crystal has a lower symmetry."}, "values": {"band_gap_eV": 0.0, "band_gap_with_spin_orbit_eV": 0.0}, "structure": {"cell": {"a": 4.775, "c": 10.641}, "sites": [["Sr", "2g", 0, 0.5, 0.2503], ["Pd", "1a", 0, 0, 0], ["Pd", "1b", 0.5, 0.5, 0], ["Pd", "2g", 0, 0.5, 0.6147], ["Bi", "1c", 0.5, 0.5, 0.5], ["Bi", "2g", 0, 0.5, 0.8699], ["As", "1d", 0, 0, 0.5]], "relaxed_in": "r²SCAN", "starting_structure": "a calculated one from the Alexandria database"}, "ground_state": {"method": "r²SCAN", "program": "dft", "energy_above_hull_meV_per_atom": 56, "band_gap_eV": 0.0, "band_gap_with_spin_orbit_eV": 0.0, "magnetic_order": "none"}, "notes_on_the_results": {"notes": ["When HSE06 is made self-consistent with spin–orbit coupling, there is still no gap."]}, "run_times": {"this_property": ["HSE06 single point with band energies (10 atoms, 64 k-points, bands at 3 k-points): 44 s on 16 vCPUs (AMD EPYC).", "r²SCAN+SOC single point with band energies (10 atoms, 128 k-points, with a search for the band edges over many further k-points): 22 s on 16 vCPUs (AMD EPYC).", "HSE06+SOC single point with band energies (10 atoms, 64 k-points, bands at 2 k-points): 4.2 min on 32 vCPUs (AMD EPYC).", "Together these used 2.5 vCPU-hours."]}}